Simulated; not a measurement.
{"material": "perovskite SrTiO₃ with 1 Nd for Sr and 1 Al for Ti in 8 formula units, with its cations in a quasi-random order, stress-free", "wanted": "its permittivity, soft modes and gap, as a capacitor's dielectric", "series": ["perovskite SrTiO₃ with 1 M for Sr and 1 Al for Ti in 8 formula units, with its cations in a quasi-random order, stress-free: M changes", "perovskite SrTiO₃ with n times 1 Nd for Sr and 1 Al for Ti, with its cations in a quasi-random order, stress-free: the share changes", "perovskite ATiO₃ with 1 Nd for A and 1 Al for Ti in 8 formula units, with its cations in a quasi-random order, stress-free: A changes"], "method": "Plane-wave PAW DFT in VASP 6.6.1 (a patched build, r10), at 0 K and without spin, in a neutral periodic cell, Sr₇NdTi₇AlO₂₄. It has a cutoff of 600 eV, mostly the GW potentials, a correction for Pulay stress, and 8 k-points, moved a quarter of a step off Γ. The 4f shell of Nd is held in the core. Its cations' order is the one in that cell whose pair correlations are nearest to a random alloy's. The learned potential PET-MAD searched for distortions from 34 shaken starts, and PBEsol relaxed its lowest minimum. Each functional relaxed the atoms and the lattice itself, and went on downhill wherever a vibration at Γ was unstable, alone or with a strain, whose stiffness was taken from the learned potential. So only distortions with this cell's period were tried. Force constants are by central differences: along all 117 directions in PBEsol, and along the soft and polar ones (19 in r²SCAN+rVV10 and 20 in the LDA) in the others, with PBEsol's between the rest. Optical permittivities and Born charges are by perturbation theory, which VASP doesn't have for meta-GGAs. So each permittivity that is labelled r²SCAN+rVV10 has that functional's structure and forces, but PBEsol's optical part and Born charges on that structure. For fields of 1 MV/cm, the atoms are relaxed at fixed strain under the field's forces on their zero-field Born charges, with the symmetry that the field leaves. Gaps are on a finer mesh through Γ. A hybrid's is for the r²SCAN+rVV10 structure, as PBEsol's gap there plus the hybrid's change from it on a coarse mesh. The dielectric-dependent hybrid is PBE0 with its share of exact exchange set to 1 over PBEsol's mean optical permittivity there.", "definitions": "Permittivities are relative and at fixed strain, for one domain with classical ions at 0 K, and have no part from moving walls, hopping defects or carriers. a, b and c are the conventional axes of the ideal perovskite structure, as this cell deforms them. Where it shears them, values along a, b and c are along the three perpendicular directions that lie nearest to them. A mean is a third of the trace. A numerical range is for every force constant being 0.1 eV/Å² stiffer or softer, and a permittivity is given as over a value where a direction that carries a dipole is too flat to resolve. The permittivity between two fields is the change in electric displacement over the change in field, each applied to the relaxed cell. An axis's soft mode is the lowest transverse vibration that gives at least a tenth of the ions' permittivity along it, or else the one that gives most. Where several give about a tenth, a slight change in the forces can change which that is. A negative frequency is an imaginary one. A polar distortion is one that allows a polarisation which the ions on their ideal sites wouldn't, and may be only a dopant's off-centring. Shifts are from the nearest ideal sites, less the anions' mean shift. Their polarisation has no part from the electrons, and includes that of the atoms that move around a dopant or vacancy, which isn't ferroelectricity. Space groups hold within 0.012 Å, and coordinations are Hoppe's effective ones. A cell's framework is the bonds of the cations on Ti's sites, up to 1.3 times each one's mean length. The cell counts as its phase while it keeps most of the ideal framework's bonds, gains few others, and keeps roughly its shape, so it may be tilted, distorted, or rebuilt around a dopant.", "known_errors": ["Against measurements, where the first method is judged by marks that were set beforehand. In these checks alone, a cell with any polar distortion counts as having a 1/ε of 0, since none of the measured crystals is ferroelectric.", "1/ε of titanates and KTaO₃ at room temperature, in r²SCAN+rVV10, PBEsol and the LDA: 5 values are off by a mean 46%, 61% and 32%, or with signs −43%, −61% and −12% (mark 20%). That misses. Scored again afterwards, with each polar cell's own permittivity: 5 values are off by a mean 36%, 42% and 32%, or with signs −33%, −41% and −12%.", "1/ε of rutile, titanates and BaZrO₃ under 50 K, in r²SCAN+rVV10, PBEsol and the LDA: 6 values are off by a mean 32%, 49% and 31%, or with signs −27%, −49% and −2.7% (mark 20%). That misses.", "1/ε between undoped oxides or their axes, in r²SCAN+rVV10, PBEsol and the LDA: 20 changes are off by 23%, 24% and 26% of their mean size (mark 50%); the sign is right in 20, 20 and 20 of 20 (mark 80%). That passes. Scored again afterwards, with each polar cell's own permittivity: 20 changes are off by 24%, 26% and 26% of their mean size; the sign is right in 20, 19 and 20 of 20.", "1/ε with doping or alloying, in rutile, perovskites and MgO, where Al in rutile has only a sign, in r²SCAN+rVV10, PBEsol and the LDA: 7 changes are off by 132%, 122% and 136% of their mean size (mark 50%); the sign is right in 8, 5 and 7 of 10 (mark 80%). That misses. Scored again afterwards, with each polar cell's own permittivity: 7 changes are off by 62%, 72% and 63% of their mean size; the sign is right in 8, 6 and 7 of 10.", "Whether a crystal, alloy or strained film is ferroelectric when cold, in r²SCAN+rVV10, PBEsol and the LDA: it's right in 17, 15 and 17 of 19 (mark 80%). That passes.", "SrTiO₃'s permittivity between ±1 MV/cm at room temperature, from a fit that is probably extrapolated, and which of two directions in rutile a field lowers more, in r²SCAN+rVV10, PBEsol and the LDA: 1 value is off by 39%, 54% and 17%, or with signs 39%, 54% and 17% (mark 30%); the sign is right in 1, 1 and 1 of 1 (mark 100%). That misses.", "Undoped oxides' soft modes at room temperature, in r²SCAN+rVV10, PBEsol and the LDA: 11 values are off by a mean 17%, 27% and 15%, or with signs −14%, −27% and −9% (mark 15%). That misses.", "Undoped oxides' lattice constants at room temperature, in r²SCAN+rVV10, PBEsol and the LDA: 12 values are off by a mean 0.2%, 0.3% and 1.2%, or with signs −0.2%, −0.3% and −1.2% (mark 0.5%). That passes.", "Undoped oxides' optical permittivity, which for the first method is PBEsol's on its structure, in r²SCAN+rVV10, PBEsol and the LDA: 7 values are off by a mean 15%, 16% and 15%, or with signs 15%, 16% and 15% (mark 10%). That misses.", "Undoped oxides' gaps, mostly optical ones, in HSE06, the dielectric-dependent hybrid, r²SCAN+rVV10, PBEsol and the LDA: 18 values are off by a mean 8%, 6%, 29%, 42% and 40%, or with signs −2.6%, 3.0%, −29%, −42% and −40% (mark 10%); 11 changes are off by 38%, 20%, 38%, 48% and 43% of their mean size (mark 50%); the sign is right in 10, 11, 10, 9 and 10 of 11 (mark 80%). That passes.", "Undoped SrTiO₃ is slightly ferroelectric here in r²SCAN+rVV10 and PBEsol, but not in the LDA, so a change that undoes this can raise its permittivity. The real crystal isn't polar even when cold, because of its ions' quantum motion, which is left out here.", "A ferroelectric cell's permittivity is that of one frozen domain. So a dopant or strain that makes it more polar can lower it here, and yet raise it at room temperature, by bringing the Curie point nearer. No such permittivity has a check against measurements.", "A finer k-mesh moved a soft mode's force constant by up to 0.1 eV/Å² in rutile, anatase and SrTiO₃, which is about 3% of a permittivity of 100, and 30% of one of 1,000. Equivalent axes can differ by as much. Four cases were repeated whole on finer meshes, which moved their gaps by under 1%.", "In the first 63 repeats in Quantum ESPRESSO, with other potentials, PBEsol's 1/ε differed by a median 3%. Soft crystals differed more: KTaO₃'s permittivity was about 330 here and 2,500 there, and BaO's 109 and 75.", "A doped cell is one arrangement, and not an average over them. So the arrangement, and the cell's shape, can decide the sign of a change, and of a trend with the share.", "The learned potential slightly favours polar forms. Of the first 135 cells that were searched again from another seed, two ended lower, by 1 and 4 meV per formula unit. "], "doubts": ["Some of these results are doubtful; see the notes after them."], "static_permittivity_along_a_b_c": {"r²SCAN+rVV10": [209, 184, 176], "PBEsol": [296, 173, 169], "LDA": [151, 148, 151]}, "mean_static_permittivity": {"r²SCAN+rVV10": 190, "PBEsol": 213, "LDA": 150}, "principal_static_permittivities": {"r²SCAN+rVV10": [137, 206, 225], "PBEsol": [122, 215, 301], "LDA": [116, 149, 186]}, "optical_permittivity_along_a_b_c": {"PBEsol on the r²SCAN+rVV10 structure": [5.93, 5.98, 5.98], "PBEsol": [5.91, 5.94, 5.94], "LDA": [5.93, 5.98, 5.99]}, "along a (the most polarisable axis in PBEsol)": {"static_permittivity's_numerical_range": {"r²SCAN+rVV10": [189, 233], "PBEsol": [257, 351], "LDA": [141, 163]}, "permittivity_between_fields_of_±1_MV_per_cm": {"r²SCAN+rVV10": 137, "PBEsol": 149, "LDA": 116}, "polarisation_gained_in_each_field_uC_per_cm2": {"r²SCAN+rVV10": [10.58, 13.57], "PBEsol": [11.73, 14.52], "LDA": [9.88, 10.47]}, "energy_stored_in_each_field_J_per_cm3": {"r²SCAN+rVV10": [4.49, 5.34], "PBEsol": [4.72, 5.12], "LDA": [4.4, 4.64]}}, "soft_mode_along_a_b_c_per_cm": {"r²SCAN+rVV10": [77, 92, 68], "PBEsol": [68, 62, 62], "LDA": [84, 94, 94]}, "its_share_of_the_ions'_permittivity": {"r²SCAN+rVV10": [0.49, 0.27, 0.1], "PBEsol": [0.73, 0.1, 0.14], "LDA": [0.24, 0.26, 0.31]}, "the_cell's_lowest_and_highest_optical_vibration_per_cm": {"PBEsol": [29, 818]}, "gap_eV": {"r²SCAN+rVV10": 2.38, "PBEsol": 2.06, "LDA": 2.01, "HSE06": 3.51, "dielectric-dependent hybrid": 3.51}, "dielectric-dependent_hybrid's_share_of_exact_exchange": 0.168, "space_group": {"r²SCAN+rVV10": "P1, with a polar distortion", "PBEsol": "P1, with a polar distortion", "LDA": "P1, with a polar distortion"}, "a_b_c_A": {"r²SCAN+rVV10": [3.868, 3.881, 3.882], "PBEsol": [3.859, 3.877, 3.878], "LDA": [3.824, 3.842, 3.843]}, "angles_deg": {"r²SCAN+rVV10": [89.8, 90.0, 90.0], "PBEsol": [89.8, 90.0, 90.0], "LDA": [89.7, 90.0, 90.1]}, "volume_per_formula_unit_A3": {"r²SCAN+rVV10": 58.27, "PBEsol": 58.03, "LDA": 56.46}, "mean_polar_shift_of_Ti_along_a_b_c_A": {"r²SCAN+rVV10": [0.006, -0.017, -0.018], "PBEsol": [0.005, -0.026, -0.026], "LDA": [-0.001, -0.014, -0.014]}, "polarisation_of_the_ions'_shifts_by_formal_charges_uC_per_cm2": {"r²SCAN+rVV10": 4.5, "PBEsol": 6.0, "LDA": 3.8}, "mean_angle_at_the_anions_that_join_octahedra_deg": {"r²SCAN+rVV10": 170.1, "PBEsol": 168.6, "LDA": 168.3}, "what_explains_them_in_r²SCAN+rVV10": {"by_element": {"Sr": {"mean_bond_A": 2.717, "shortest_bond_A": 2.536, "coordination": 11.2, "largest_shift_A": 0.07, "mean_PBEsol_born_charge_along_a_b_c_e": [2.56, 2.57, 2.57]}, "Nd": {"mean_bond_A": 2.619, "shortest_bond_A": 2.512, "coordination": 10.4, "largest_shift_A": 0.16, "mean_PBEsol_born_charge_along_a_b_c_e": [3.9, 4.18, 4.21]}, "Ti": {"mean_bond_A": 1.948, "shortest_bond_A": 1.903, "coordination": 6.0, "largest_shift_A": 0.06, "mean_PBEsol_born_charge_along_a_b_c_e": [6.79, 6.86, 6.87]}, "Al": {"mean_bond_A": 1.927, "shortest_bond_A": 1.92, "coordination": 6.0, "largest_shift_A": 0.01, "mean_PBEsol_born_charge_along_a_b_c_e": [3.99, 3.94, 3.94]}, "O": {"largest_shift_A": 0.37, "mean_PBEsol_born_charge_along_a_b_c_e": [-3.05, -3.09, -3.09]}}, "framework's_bonds": {"ideal": 48, "lost": 0, "new": 0}, "valence_edge": {"over_the_mean_potential_at_the_oxygen_cores_eV": 122.22, "elements'_shares": {"O": 0.97}}, "conduction_edge": {"over_the_mean_potential_at_the_oxygen_cores_eV": 124.6, "elements'_shares": {"Ti": 0.94}}}, "changes": {"from": "perovskite SrTiO₃, stress-free", "1000 over the mean static permittivity": {"r²SCAN+rVV10": 3.8, "PBEsol": 1.6, "LDA": 5.2, "methods_agree_on_the_sign": "yes"}, "the permittivity between fields of ±1 MV/cm along the most polarisable axis": {"r²SCAN+rVV10": -102.0, "PBEsol": -118.0, "LDA": -79.0, "methods_agree_on_the_sign": "yes"}, "the gap, in eV": {"r²SCAN+rVV10": 0.0, "PBEsol": -0.06, "LDA": 0.03, "HSE06": 0.02, "dielectric-dependent hybrid": 0.09, "methods_agree_on_the_sign": "no"}}, "r²SCAN+rVV10_structure": {"cell_A": [[7.735, -0.002, 0.001], [-0.002, 7.762, 0.011], [0.001, 0.011, 7.763]], "fractional_positions": {"Sr": "0.0034 0.9966 0.0019; 0.0033 0.5060 0.0067; 0.0027 0.5017 0.4970; 0.4962 0.9964 0.0008; 0.4978 0.9945 0.4940; 0.4971 0.5054 0.0052; 0.4957 0.5018 0.4960", "Nd": "0.0092 0.9878 0.4881", "Ti": "0.2507 0.2524 0.2484; 0.2523 0.2489 0.7488; 0.2507 0.7484 0.7525; 0.7503 0.2495 0.2468; 0.7501 0.2459 0.7455; 0.7487 0.7486 0.2485; 0.7503 0.7469 0.7495", "Al": "0.2502 0.7496 0.2496", "O": "0.2232 0.2498 0.0003; 0.9995 0.2522 0.2828; 0.2358 0.9979 0.2558; 0.2721 0.2476 0.5011; 0.9990 0.2172 0.7172; 0.2725 0.0011 0.7491; 0.2560 0.7501 0.0012; 0.0020 0.7455 0.2461; 0.2567 0.5012 0.2513; 0.2365 0.7570 0.4979; 0.9996 0.7832 0.7512; 0.2230 0.5002 0.7486; 0.7761 0.2478 0.0022; 0.5002 0.2390 0.2271; 0.7655 0.0012 0.2618; 0.7237 0.2546 0.5018; 0.4985 0.2746 0.7746; 0.7238 0.0017 0.7483; 0.7440 0.7555 0.0001; 0.4986 0.7582 0.2574; 0.7434 0.5001 0.2498; 0.7644 0.7552 0.5012; 0.5002 0.7267 0.7401; 0.7767 0.5021 0.7536"}}, "notes_on_the_results": {"doubts": ["In r²SCAN+rVV10, PBEsol and the LDA the cell is polar, so its permittivity may be a frozen ferroelectric's, and far from that at room temperature."]}, "run_times": ["a search with the learned potential PET-MAD, 3 runs (20 to 40 atoms): 71 to 214 s each on 16 vCPUs (AMD EPYC).", "PBEsol relaxation in VASP, 4 runs (40 atoms): 237 to 1,278 s each on 32 vCPUs (AMD EPYC, Intel Xeon).", "PBEsol forces on displaced atoms in VASP, 13 runs (40 atoms): 1,156 to 2,064 s each on 32 vCPUs (AMD EPYC, Intel Xeon).", "r²SCAN+rVV10 relaxation in VASP, 2 runs (40 atoms): 659 to 1,461 s each on 32 vCPUs (AMD EPYC).", "PBEsol permittivity and Born charges by perturbation theory in VASP, 2 runs (40 atoms): 1,437 to 1,652 s each on 32 vCPUs (AMD EPYC, Intel Xeon).", "r²SCAN+rVV10 forces on displaced atoms in VASP, 7 runs (40 atoms): 835 to 1,100 s each on 32 vCPUs (AMD EPYC, Intel Xeon).", "r²SCAN+rVV10 relaxation under constant forces in VASP, 4 runs (40 atoms): 822 to 1,583 s each on 32 vCPUs (AMD EPYC, Intel Xeon).", "r²SCAN+rVV10 levels on a fine mesh in VASP (40 atoms): 922 s on 32 vCPUs (AMD EPYC).", "PBEsol relaxation under constant forces in VASP, 2 runs (40 atoms): 466 to 703 s each on 32 vCPUs (AMD EPYC, Intel Xeon).", "PBEsol levels on a fine mesh in VASP, 2 runs (40 atoms): 567 to 594 s each on 32 vCPUs (AMD EPYC, Intel Xeon).", "LDA relaxation in VASP (40 atoms): 805 s on 32 vCPUs (AMD EPYC).", "LDA forces on displaced atoms in VASP, 3 runs (40 atoms): 527 to 1,366 s each on 32 vCPUs (AMD EPYC, Intel Xeon).", "LDA permittivity and Born charges by perturbation theory in VASP (40 atoms): 1,399 s on 32 vCPUs (AMD EPYC).", "LDA relaxation under constant forces in VASP, 2 runs (40 atoms): 489 to 671 s each on 32 vCPUs (AMD EPYC, Intel Xeon).", "LDA levels on a fine mesh in VASP (40 atoms): 325 s on 32 vCPUs (Intel Xeon).", "HSE06 single point in VASP, 3 runs (20 to 40 atoms): 289 to 1,226 s each on 32 vCPUs (AMD EPYC).", "dielectric-dependent hybrid single point in VASP (40 atoms): 1,044 s on 32 vCPUs (AMD EPYC).", "PBEsol relaxation in VASP, 4 runs (20 atoms): 75 to 316 s each on 16 vCPUs (AMD EPYC).", "PBEsol forces on displaced atoms in VASP, 4 runs (20 atoms): 328 to 1,289 s each on 16 vCPUs (AMD EPYC).", "r²SCAN+rVV10 relaxation in VASP, 5 runs (20 atoms): 293 to 1,280 s each on 16 vCPUs (AMD EPYC).", "PBEsol permittivity and Born charges by perturbation theory in VASP, 2 runs (20 atoms): 369 to 1,308 s each on 16 vCPUs (AMD EPYC).", "r²SCAN+rVV10 forces on displaced atoms in VASP, 9 runs (20 atoms): 351 to 840 s each on 16 vCPUs (AMD EPYC).", "LDA relaxation in VASP, 3 runs (20 atoms): 202 to 856 s each on 16 vCPUs (AMD EPYC).", "LDA forces on displaced atoms in VASP, 5 runs (20 atoms): 135 to 369 s each on 16 vCPUs (AMD EPYC, Intel Xeon).", "PBEsol levels on a fine mesh in VASP, 2 runs (20 atoms): 79 to 176 s each on 16 vCPUs (AMD EPYC)."]}